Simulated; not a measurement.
{"material": "amorphous Ge₁₀As₅Se₄₅Te₄₀", "nominal_atomic_percent": {"As": 5.0, "Ge": 10.0, "Se": 45.0, "Te": 40.0}, "how_its_cells_were_made": "A learned potential (a NEP) cooled 6 melts of about 100 atoms (starting temperature 1200 K) at 0.7 K/ps, under 0.3 GPa, and another, PET-MAD, annealed them. VASP, in r²SCAN+rVV10 without spin, then relaxed each glass's atoms and volume at 0 K. The melts were cooled under a load, which was chosen to bring six trial glasses near their measured densities. So fast a quench leaves more disorder than a real glass has, and the composition may really crystallise or unmix.", "cell": "Number 6 of 6. One cell's values scatter about the glass's.", "atoms_in_the_cell": {"As": 6, "Ge": 10, "Se": 45, "Te": 40}, "structure": {"method": "A learned potential's quench, last relaxed in r²SCAN+rVV10 by our DFT code.", "cubic_cell_side_angstrom": 14.945, "positions_angstrom": {"As": [[14.53, 6.09, 13.46], [12.72, 4.53, 9.74], [1.09, 6.27, 10.26], [3.29, 2.21, 10.58], [9.69, 13.58, 10.14], [5.21, 2.82, 1.3]], "Ge": [[6.33, 2.67, 9.83], [11.63, 0.75, 1.77], [9.61, 9.78, 13.5], [9.6, 1.97, 11.25], [10.71, 14.3, 4.34], [3.52, 9.38, 10.81], [11.35, 10.43, 10.43], [7.98, 12.69, 5.55], [10.34, 6.34, 8.68], [3.39, 8.6, 7.75]], "Se": [[3.63, 11.68, 11.46], [0.95, 12.12, 0.98], [1.5, 2.08, 4.17], [9.74, 10.64, 0.74], [11.24, 4.32, 7.8], [5.69, 0.7, 0.3], [14.38, 5.91, 8.51], [9.12, 7.44, 13.37], [10.29, 13.91, 12.45], [5.41, 3.94, 14.14], [13.96, 1.78, 8.44], [9.11, 9.66, 10.1], [8.08, 10.77, 11.98], [11.28, 6.21, 10.83], [12.87, 9.1, 9.2], [3.41, 7.95, 12.65], [9.53, 14.64, 2.28], [10.21, 0.85, 9.26], [12.49, 0.89, 4.03], [7.95, 6.37, 8.59], [11.84, 10.17, 12.75], [0.55, 10.44, 3.85], [2.72, 1.19, 8.44], [4.53, 4.21, 9.91], [5.34, 0.99, 11.21], [9.33, 11.03, 4.4], [4.06, 11.35, 1.1], [14.88, 7.77, 11.8], [11.75, 12.58, 9.47], [11.88, 6.3, 4.83], [7.46, 3.44, 2.08], [9.22, 14.65, 6.17], [0.28, 3.56, 2.89], [6.6, 13.2, 3.69], [11.68, 2.57, 12.17], [8.49, 0.45, 12.74], [3.14, 6.38, 7.02], [7.4, 11.49, 7.51], [0.43, 7.43, 1.97], [6.5, 1.62, 7.72], [3.37, 10.34, 6.14], [5.23, 8.73, 9.29], [1.64, 9.18, 9.34], [8.17, 3.82, 10.83], [14.09, 0.94, 10.62]], "Te": [[7.79, 2.05, 4.2], [0.45, 4.2, 11.9], [14.21, 12.27, 11.98], [12.37, 7.12, 1.04], [12.68, 13.99, 0.1], [9.55, 6.63, 0.92], [6.48, 13.24, 9.13], [12.14, 8.44, 3.4], [3.49, 14.62, 1.05], [4.24, 8.99, 2.13], [5.26, 9.58, 4.62], [6.09, 7.74, 12.91], [7.49, 9.58, 1.56], [0.71, 10.78, 13.78], [7.5, 6.29, 4.35], [6.83, 3.78, 6.25], [0.94, 14.01, 10.42], [12.09, 3.28, 1.16], [6.47, 11.78, 0.25], [1.37, 3.45, 0.57], [3.72, 5.37, 3.45], [0.63, 13.99, 5.78], [13.75, 11.91, 2.41], [1.74, 6.29, 0.21], [2.69, 13.04, 4.21], [5.8, 6.3, 0.22], [4.86, 14.91, 4.45], [11.67, 11.95, 4.97], [14.4, 9.83, 6.03], [10.66, 4.2, 13.95], [7.95, 7.9, 6.55], [14.67, 1.04, 14.42], [3.76, 3.25, 5.17], [1.83, 6.86, 4.81], [0.26, 12.07, 7.66], [3.83, 12.61, 9.1], [2.08, 14.83, 13.57], [1.14, 3.24, 8.19], [11.0, 8.62, 7.49], [10.05, 5.05, 3.68]]}}, "density": {"method": "The volume that VASP's r²SCAN+rVV10 gave after the learned potential's quench.", "known_error": "It was about 4% under the measured density in 32 chalcogenide glasses and films.", "g_per_cm3": 4.89}, "thermal_conductivity": {"method": "Calculated by the harmonic theory of Allen and Feldman, in r²SCAN+rVV10 without spin, by our plane-wave PAW DFT code. That relaxed the cell's atoms again at its volume, to 0.003 eV/Å, and found its force constants by perturbation theory, at 300 eV and Γ. They were interpolated to 4×4×4 wavevectors, with the long-ranged forces of the Born charges. A mode's diffusivity sums its couplings to the others by the heat flux, and we gave that sum's delta function a Gaussian's standard deviation of 0.3 meV, which is four spacings of the lower half of the modes. The modes have Bose–Einstein statistics, and the structure is frozen at every temperature. Anharmonicity, the long free paths of sound waves, any electrons' heat and a film's interfaces are left out.", "known_error": "It usually reads low, and it failed its check on changes. For about 35 chalcogenide glasses and films at room temperature, it gave a median of about 0.75 of the measured value, and 0.6 to 1.15 for eight in ten. Most bulk selenides read about 0.7, as did Ge₂Sb₂Te₅, the best-measured film, while one laboratory's films and two Te-rich glasses mostly read high. It followed the changes among bulk Ge–Ga–Se glasses, but among like tellurides it did worse than assuming none. Other temperatures are unchecked, and many such glasses soften or crystallise below 600 K.", "at_300_k_w_per_m_k": 0.121, "along_x_y_and_z_at_300_k_w_per_m_k": [0.122, 0.116, 0.124], "by_temperature_w_per_m_k": {"100 K": 0.114, "150 K": 0.118, "200 K": 0.119, "250 K": 0.12, "300 K": 0.121, "400 K": 0.121, "500 K": 0.121, "600 K": 0.121}}, "dielectric_response": {"method": "Perturbation theory in r²SCAN+rVV10 by our DFT code, on one shifted k-point, with the ions' part from the harmonic modes at Γ. One soft mode can dominate that part in a cell.", "known_error": "These weren't checked against measurements, and defect levels in a quenched cell's gap can inflate them. In 99 chalcogenide cells the electronic constant was a median 6% above that of a method in VASP, and the static one 9%. In this cell, the program warned that the k-points may be too few for this response.", "electronic_dielectric_constant": 10.3, "static_dielectric_constant": 16.8, "mean_born_charges_e": {"As": 1.76, "Ge": 2.46, "Se": -1.14, "Te": 0.4}}, "run_times": ["r²SCAN+rVV10 relaxation, perturbation theory with a field and Allen–Feldman sums in our DFT code (101 atoms): 2,850 s on 16 vCPUs (AMD EPYC)."]}